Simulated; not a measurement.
{"formula": "K3SbS4", "space_group": "Cmc2_1", "property": "the optical frequencies, with the atoms that move in each", "method": {"name": "lattice dynamics at Γ, starting from the crystal as relaxed in PBE+D3", "program": "our DFT code", "run_in": "PBE+D3", "as_run": ["Our DFT code calculated the vibrations at Γ by perturbation theory in PBE+D3, for the relaxed crystal."], "in_general": "The harmonic frequencies at the zone centre of the primitive cell are calculated in the ground state's own method and magnetic order, for a metal or an insulator. They leave out the longitudinal shift, anharmonicity and the rest of the zone, so they can't show that a crystal is stable. Against 15 or more crystals' measurements, r²SCAN's and HSE06's highest frequency was typically 2 or 3% off, more if soft. Our DFT code gives the force constants, or VASP the forces on displaced atoms, from which our own scripts take them. The scripts impose the crystal's symmetry and the acoustic sum rule, and find the modes."}, "notes": ["Our DFT code calculated the vibrations at Γ by perturbation theory in PBE+D3, for the relaxed crystal."], "structure": {"cell": {"a": 10.566, "b": 11.172, "c": 7.627}, "sites": [["K", "4a", 0, 0.2058, 0], ["K", "8b", 0.2256, 0.4724, 0.01], ["Sb", "4a", 0, 0.2545, 0.5011], ["S", "4a", 0, 0.0682, 0.3518], ["S", "4a", 0, 0.4132, 0.2948], ["S", "8b", 0.1823, 0.2687, 0.6795]], "relaxed_in": "PBE+D3", "starting_structure": "a measured one from the Crystallography Open Database"}, "values": {"lowest_optical_vibration_at_Γ_in_cm⁻¹": 23, "highest_vibration_at_Γ_without_the_longitudinal_shift_in_cm⁻¹": 365}, "notes_on_the_results": {"notes": ["Optical vibrations at Γ in cm⁻¹, each with the element that has the largest share of its kinetic energy: 23 (76% K), 46 (57% K), 49 (80% K), 56 (46% Sb), 60 (42% K), 60 (47% Sb), 67 (80% K), 83 (71% K), 84 (78% K), 84 (57% K), 85 (56% K), 93 (57% K), 107 (83% K), 116 (86% K), 117 (82% K), 132 (46% K), 132 (46% K), 134 (82% S), 137 (63% K), 142 (55% S), 145 (56% S), 151 (87% K), 151 (80% K), 151 (57% S), 154 (81% K), 155 (59% S), 158 (52% S), 176 (95% S), 177 (97% S), 177 (94% S), 178 (99% S), 193 (69% S), 195 (70% S), 195 (84% S), 195 (71% S), 198 (76% S), 199 (78% S), 339 (98% S), 340 (99% S), 350 (77% S), 353 (76% S), 356 (76% S), 359 (73% S), 362 (73% S), 365 (72% S). In a polar crystal these are the transverse frequencies.", "Each element's frequency in cm⁻¹, if one of its atoms moved in every primitive cell, all in step, with the other atoms held, as a root mean square over sites and directions: K 119, Sb 199 and S 225. The root mean square of all the frequencies at Γ, with the three acoustic ones as zero, is 188 cm⁻¹."]}, "run_times": {"this_calculation": ["Our DFT code, PBE+D3 DFPT Γ-point phonons with their ground state (16 atoms, 32 k-points): 2.6 min on 16 vCPUs (Intel Xeon)."]}}